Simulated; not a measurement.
{"title": "On NiF₂(110), one Ni atom takes 1 hfac in exchange for the surface's halide", "sort": "ligand exchange", "process": "A model of a step in thermal atomic layer etching. Materials and reagents are varied systematically, so this pair needn't be a known or workable etch.", "surface": "NiF₂(110). The reacting atom is one of the top Ni atoms, chosen for its low coordination. It starts with 5 F as neighbours, of which no F is terminal.", "notation": "Each energy is that of its equation's right side less the left, so it's negative where energy is released. What isn't in square brackets is a gas. hfac is hexafluoroacetylacetonate.", "series": [{"series": "On fluorides and fluorinated surfaces, a metal atom takes 1 hfac in exchange for the surface's halide", "what_changes": "the surface", "here": "NiF₂(110)"}, {"series": "On the (110) face of a rutile difluoride, a metal atom takes 1 hfac in exchange for the surface's halide", "what_changes": "the compound", "here": "NiF₂"}, {"series": "On NiF₂(110), one Ni atom takes 1 of an anionic ligand in exchange for the surface's halide", "what_changes": "the ligand", "here": "hfac"}, {"series": "On NiF₂(110), one Ni atom takes one hfac after another", "what_changes": "their number", "here": 1}], "method": {"slab": "The slab was cut from the crystal, at r²SCAN+rVV10's lattice, as a stoichiometric and nonpolar one whose ending the learned potential PET-MAD chose. Both its sides were relaxed in r²SCAN+rVV10 before its lowest atoms were held. Its ions start in high spin, in an antiferromagnetic order. The searches for lower electronic states keep that order, and no Hubbard U is used. For this record DFT relaxed all but the 30 held atoms of the slab's 108 (Ni₃₆F₇₂), in a periodic cell of 11.26 by 11.26 Å at 109° (1.20 nm²) that is 30 Å high.", "dft": "Plane-wave PAW DFT in our DFT code, with a cutoff of 570 eV (around which the plane waves fade out), the Γ point alone, Gaussian smearing of 0.02 eV and a dipole correction. Each gas is one molecule in a box, at the same cutoff. Structures were converged on r²SCAN+rVV10's own forces, to 0.03 eV/Å unless a doubt says otherwise, by our optimiser, in which a learned potential only chooses the next point. Each energy is then a single point with a search for lower electronic states, magnetic ones included. The values in HSE06-D3(BJ), rev-vdW-DF2, RPBE and ωB97M-V are such single points on r²SCAN+rVV10's structures, and not those methods' own minima or saddles. RPBE has no dispersion term, so can put a state that dispersion binds, as it does a large adsorbed molecule, far too high.", "search": "Each changed surface was searched with the potential PET-MAD-S 1.6, learned from r²SCAN without spin, with D3(BJ) added, in 192 to 528 relaxations from random starts, short hot dynamics, ligands placed anew and hops of anions. That potential was shown Mg in place of Ni, and Zn for the reacting atom. The lowest forms were then annealed and ranked again by a second learned potential, for further starts. Only forms in which every ligand is whole and bonded to the reacting atom, and no other metal atom has moved by over 1.6 Å, were counted. Those counts include a deeper search, from new starts and with more moves of anions, for the surface without its Ni atom and 2 F. The vacancy was also searched without the limit on moves. More starts were then made from these states' forms and their relatives' (with other ligands, or more or fewer, on this slab or a like one), and most were first relaxed and ranked with a second learned potential. Such a start led DFT to the given form of [the surface without its Ni atom and 2 F]. This record's counts and times leave out that ranking, and the starts that weren't kept. Molecules' shapes and spins were searched with the learned potential OrbMol-v2. DFT relaxed the lowest one or few of each, and its own lowest is given. A lower form may exist.", "crystal": "The bulk crystal is NiF₂ in the space group P4_2/mnm, relaxed in r²SCAN+rVV10, with a 5×5×7 mesh of k-points. It starts as an antiferromagnet, and its largest moment in μB ends at 1.8 in HSE06-D3(BJ), 1.6 in RPBE, 1.6 in rev-vdW-DF2, 1.7 in r²SCAN+rVV10 and 1.8 in ωB97M-V."}, "known_errors": ["This sort missed our check against the temperatures at which chlorosilanes and TiCl₄ begin to etch fluoride powders, which tests only an order. Over 17 cases, the energy of an atom's whole removal from one flat face in r²SCAN+rVV10 put 28 of 38 like pairs (74%) in the measured order, where the mark was 75% and chance gives 50%. Those cases rest on seven slabs, and no other ligand or sort of surface was tested.", "A search with twice the effort and another seed led DFT to a form of one of the changed surfaces over 0.1 eV lower in 11 of 46 repeated cases (by up to 1.33 eV). Those repeats were made without any deeper search. On halides, slabs with 1.5 to 2.1 times the atoms changed 12 cases' energies by 0.076 eV on average (2.1% of their mean size), and by at most 0.22. VASP, on the same structures and where it found the same total moments, changed 26 cases' energies by 0.035 eV on average (1.3% of their mean size), and by at most 0.18. A finer k-mesh changed 24 cases' energies by 0.007 eV on average (0.2% of their mean size), and by at most 0.08.", "With two or more ligands on the atom, one search alone can miss a far lower form. ", "Molecules and crystals passed our check of the changes between like cases, against measured or tabulated enthalpies, which include the vibrations that these energies lack. r²SCAN+rVV10's mean errors, with their shares of the enthalpies' mean size, were 0.17 eV (5%) for 19 sublimations of halides, 0.10 eV (9%) for 13 gaseous dimers and adducts, 0.31 eV (33%) for 9 gas reactions that each exchange two to four F for Cl (half of it from InF₃ alone) and 0.33 eV (35%) for 4 reactions that form gaseous acetylacetonates. In the first two groups its values mostly lie above the enthalpies. On r²SCAN+rVV10's structures the four shares were 4, 8, 50 and 52% in HSE06-D3(BJ); 11, 10, 39 and 46% in rev-vdW-DF2; 43, 42, 41 and 53% in RPBE; 4, 5, 35 and 24% in ωB97M-V.", "Energies are electronic ones, extrapolated to no smearing, with no zero-point, thermal or entropy terms and no spin–orbit coupling. They hold for this slab and coverage, and the slab's size wasn't varied for this case.", "These are differences between minima. No barrier was calculated, nor any decomposition of the ligands, and each gas is the one written molecule, though some would condense or form larger ones."], "values": [{"quantity": "energy to take up the last ligand from its acid", "definition": "[the starting surface] + Hhfac → [the surface with 1 hfac on its Ni atom and 1 F fewer] + HF", "eV": {"r²SCAN+rVV10": -1.0, "HSE06-D3(BJ)": -0.59, "rev-vdW-DF2": -0.64, "RPBE": 0.7, "ωB97M-V": -0.91}, "agreement": "The 4 methods with dispersion agree on the sign, and span 0.41 eV, or 41% of r²SCAN+rVV10's value. RPBE, without dispersion, has the opposite sign to r²SCAN+rVV10."}, {"quantity": "energy for the atom to leave with its ligands", "definition": "[the surface with 1 hfac on its Ni atom and 1 F fewer] → [the surface without its Ni atom and 2 F] + NiF(hfac)", "eV": {"r²SCAN+rVV10": 5.7, "HSE06-D3(BJ)": 4.85, "rev-vdW-DF2": 3.98, "RPBE": 1.44, "ωB97M-V": 5.62}, "agreement": "The 4 methods with dispersion agree on the sign, and span 1.72 eV, or 30% of r²SCAN+rVV10's value. RPBE, without dispersion, has the same sign as r²SCAN+rVV10."}, {"quantity": "energy for the atom to leave as its plain halide", "definition": "[the starting surface] → [the surface without its Ni atom and 2 F] + NiF₂", "eV": {"r²SCAN+rVV10": 5.49, "HSE06-D3(BJ)": 5.05, "rev-vdW-DF2": 3.97, "RPBE": 2.62, "ωB97M-V": 5.47}, "agreement": "The 4 methods with dispersion agree on the sign, and span 1.52 eV, or 28% of r²SCAN+rVV10's value. RPBE, without dispersion, has the same sign as r²SCAN+rVV10."}, {"quantity": "energy of the whole removal from this site", "definition": "[the starting surface] + Hhfac → [the surface without its Ni atom and 2 F] + NiF(hfac) + HF", "eV": {"r²SCAN+rVV10": 4.7, "HSE06-D3(BJ)": 4.27, "rev-vdW-DF2": 3.35, "RPBE": 2.14, "ωB97M-V": 4.71}, "agreement": "The 4 methods with dispersion agree on the sign, and span 1.36 eV, or 29% of r²SCAN+rVV10's value. RPBE, without dispersion, has the same sign as r²SCAN+rVV10."}, {"quantity": "energy of the vacancy's healing", "definition": "[the surface without its Ni atom and 2 F] → [the surface without its Ni atom and 2 F, with its other metal atoms free to change sites]", "eV": {"HSE06-D3(BJ)": -0.96, "rev-vdW-DF2": -0.67, "RPBE": -0.61, "ωB97M-V": -1.03}}, {"quantity": "energy of the whole removal from the bulk crystal", "definition": "[one Ni atom's share of the bulk crystal] + Hhfac → NiF(hfac) + HF", "eV": {"r²SCAN+rVV10": 2.73, "HSE06-D3(BJ)": 2.45, "rev-vdW-DF2": 1.83, "RPBE": 1.05, "ωB97M-V": 2.72}, "agreement": "The 4 methods with dispersion agree on the sign, and span 0.90 eV, or 33% of r²SCAN+rVV10's value. RPBE, without dispersion, has the same sign as r²SCAN+rVV10."}], "notes": ["The energies of leaving and removal are to the vacancy at the atom's own site. Adding the energy of healing gives them once its neighbours have moved.", "HSE06-D3(BJ)'s values are less sure, since the program warned of the surface without its Ni atom and 2 F (dispersion reference change)."], "states": {"about": "All of these are r²SCAN+rVV10's, unless a key names another method. An atom's number is its place in the cell, and a bonded neighbour is any atom within about 1.3 times the sum of the covalent radii. Atoms' moments are Hirshfeld's. A slab's gap and edges are those of the whole thin slab at its k-points, surface states and underside included, so they aren't the material's own. Where a molecule has no bound empty level, its LUMO is a state of its box. The dipole is the whole cell's, and is positive where its positive end is on top. Numbers differ from state to state. Positions are those of the reacting atom, its ligands and their bonded neighbours, or of the atoms around a vacancy, with the vacuum along +z.", "each": [{"state": "the starting surface", "formula": "Ni₃₆F₇₂", "bonded_neighbours_Å": {"Ni36": "F79 1.94, F92 1.97, F89 1.97, F96 1.97, F82 1.97"}, "bonds_that_tie_it_to_the_surface_Å": {"Ni36": [1.94, 1.97, 1.97, 1.97, 1.97]}, "bader_charges_e": {"Ni36": 1.47}, "moments_muB": {"cell": 0.0, "Ni36": 1.75, "sizes on the other Ni": "1.72 to 1.75"}, "gap_eV": {"r²SCAN+rVV10": 1.68, "HSE06-D3(BJ)": 4.32}, "band_edges_from_the_vacuum_eV": {"r²SCAN+rVV10": {"highest_filled": -7.09, "lowest_empty": -5.41}, "HSE06-D3(BJ)": {"highest_filled": -8.61, "lowest_empty": -4.3}}, "dipole_e_Å": 0.01, "positions_Å": "Ni36 -0.57 4.46 13.76; F79 -0.59 4.43 11.82; F82 -2.53 4.34 13.92; F89 1.39 4.58 13.86; F92 -1.09 6.36 13.86; F96 -0.04 2.57 13.92"}, {"state": "the surface with 1 hfac on its Ni atom and 1 F fewer", "formula": "Ni₃₆C₅HO₂F₇₇", "other_starts_relaxed_by_dft_lie_higher_by_eV": [0.14], "bonded_neighbours_Å": {"Ni36": "O108 1.98, F79 1.98, F82 1.99, F96 2.00, F92 2.01, F89 2.02"}, "bonds_that_tie_it_to_the_surface_Å": {"Ni36": [1.98, 1.99, 2.0, 2.01, 2.02]}, "ligands'_bonds_to_metal_atoms_Å": ["hfac: O108–Ni36 1.98, O120–Ni25 2.04, O120–Ni27 2.04"], "rise_from_its_starting_place_Å": 0.06, "bader_charges_e": {"Ni36": 1.49, "O108": -1.18, "O120": -1.24, "sum over the ligands": -0.73}, "moments_muB": {"cell": 0.0, "Ni36": 1.72, "sizes on the other Ni": "1.70 to 1.75"}, "gap_eV": {"r²SCAN+rVV10": 1.67, "HSE06-D3(BJ)": 3.8}, "band_edges_from_the_vacuum_eV": {"r²SCAN+rVV10": {"highest_filled": -6.36, "lowest_empty": -4.69}, "HSE06-D3(BJ)": {"highest_filled": -7.75, "lowest_empty": -3.96}}, "dipole_e_Å": 0.5, "positions_Å": "Ni25 2.62 6.21 13.83; Ni27 0.06 8.04 13.75; Ni30 -3.05 6.24 13.79; Ni36 -0.55 4.49 13.83; F79 -0.60 4.40 11.84; F82 -2.54 4.34 13.87; F89 1.47 4.59 13.71; F92 -1.09 6.42 13.67; F96 -0.02 2.56 13.90; O108 -0.29 4.90 15.74; C109 -0.70 5.74 16.56; C110 -2.18 5.62 16.97; F111 -2.93 6.31 16.00; F112 -2.60 4.38 16.97; F113 -2.46 6.20 18.12; C114 0.06 6.82 17.08; C115 1.04 7.42 16.32; C116 1.74 8.66 16.90; F117 2.87 8.95 16.20; F118 2.10 8.48 18.17; F119 0.96 9.74 16.83; O120 1.31 7.15 15.09; H121 -0.25 7.29 18.00"}, {"state": "Hhfac", "formula": "C₅H₂O₂F₆", "bonded_neighbours_Å": {"H1": "O14 1.01"}, "bader_charges_e": {"H1": 0.65, "O14": -1.16}}, {"state": "HF", "formula": "HF", "bonded_neighbours_Å": {"H1": "F2 0.92"}, "bader_charges_e": {"H1": 0.72, "F2": -0.72}}, {"state": "the surface without its Ni atom and 2 F", "formula": "Ni₃₅F₇₀", "other_starts_relaxed_by_dft_lie_higher_by_eV": [0.14, 0.14, 0.57], "bonded_neighbours_Å": {"F78": "Ni16 1.91, Ni18 1.91", "F91": "Ni27 1.89, Ni30 1.90", "F88": "Ni25 1.89, Ni35 1.90", "F81": "Ni21 1.89, Ni30 1.90", "F95": "Ni19 1.89, Ni35 1.90", "Ni27": "F91 1.89, F98 1.91, F92 1.96, F89 2.01, F90 2.06", "Ni25": "F88 1.89, F97 1.91, F86 1.96, F89 2.01, F87 2.06", "Ni21": "F81 1.89, F96 1.91, F83 1.96, F80 2.01, F82 2.06"}, "moments_muB": {"cell": -2.0, "sizes on the other Ni": "1.72 to 1.76"}, "gap_eV": {"r²SCAN+rVV10": 1.38, "HSE06-D3(BJ)": 4.0}, "dipole_e_Å": 0.45, "positions_Å": "Ni21 -3.81 2.78 13.78; Ni25 2.66 6.13 13.78; Ni27 -0.04 8.06 13.78; F78 -0.59 4.43 11.79; F81 -2.70 4.29 13.97; F88 1.55 4.61 13.94; F91 -1.11 6.51 13.94; F95 -0.04 2.39 13.97"}, {"state": "NiF(hfac)", "formula": "NiC₅HO₂F₇", "other_starts_relaxed_by_dft_lie_higher_by_eV": [0.3, 0.3], "bonded_neighbours_Å": {"Ni1": "F2 1.73, O15 1.88, O3 1.88"}, "bader_charges_e": {"Ni1": 1.3, "F2": -0.66, "O3": -1.16, "O15": -1.16}, "moments_muB": {"molecule": 2.0, "Ni1": 1.64, "F2": 0.17}, "homo_lumo_gap_eV": {"r²SCAN+rVV10": 2.29, "HSE06-D3(BJ)": 4.45}, "positions_Å": "Ni1 8.72 11.25 8.31; F2 8.32 12.74 7.53; O3 8.61 9.52 7.58; C4 8.22 8.50 8.22; C5 8.17 7.23 7.36; F6 7.30 7.40 6.36; F7 9.38 6.98 6.84; F8 7.79 6.16 8.07; C9 7.87 8.44 9.57; C10 7.98 9.55 10.39; C11 7.67 9.42 11.89; F12 7.28 8.18 12.22; F13 8.75 9.71 12.61; F14 6.69 10.26 12.23; O15 8.33 10.72 10.07; H16 7.56 7.49 9.99"}, {"state": "NiF₂", "formula": "NiF₂", "bonded_neighbours_Å": {"Ni1": "F3 1.70, F2 1.70"}, "bader_charges_e": {"Ni1": 1.26, "F3": -0.63}, "moments_muB": {"molecule": 2.0, "Ni1": 1.64, "F2": 0.18, "F3": 0.18}}, {"state": "the surface without its Ni atom and 2 F, with its other metal atoms free to change sites", "formula": "Ni₃₅F₇₀", "other_starts_relaxed_by_dft_lie_higher_by_eV": [0.0], "bonded_neighbours_Å": {"Ni27": "F91 1.92, F78 1.94, F81 1.98, F99 1.99, F97 2.00", "F78": "Ni27 1.94, Ni16 2.00, Ni18 2.00", "F91": "Ni27 1.92, Ni30 1.92", "F81": "Ni30 1.97, Ni27 1.98, Ni21 2.00", "Ni35": "F74 1.94, F85 1.96, F99 1.96, F93 1.99, F97 1.99", "Ni19": "F95 1.92, F98 1.96, F80 2.02, F94 2.04, F64 2.05, F99 2.05", "Ni25": "F89 1.89, F88 1.92, F86 1.97, F87 2.02, F97 2.03", "F88": "Ni25 1.92, Ni23 1.96"}, "moments_muB": {"cell": -2.0, "sizes on the other Ni": "1.72 to 1.77"}, "gap_eV": {"r²SCAN+rVV10": 1.51, "HSE06-D3(BJ)": 4.19}, "dipole_e_Å": 0.5}]}, "run_times": ["r²SCAN+rVV10 relaxation in our DFT code, with the learned potential PET-MAD choosing the steps, 9 runs (105 to 121 atoms): 235 to 1,091 s each on 16 vCPUs (AMD EPYC, AMD EPYC 9755, Intel Xeon).", "r²SCAN+rVV10 single point in our DFT code, with a search for lower electronic states, 9 runs (105 to 121 atoms): 169 to 336 s each on 16 vCPUs (AMD EPYC, AMD EPYC 9755, Intel Xeon).", "search for low forms with the learned potential PET-MAD and D3(BJ), 6 runs (105 to 121 atoms): 2,127 to 3,221 s each on 16 vCPUs (AMD EPYC, Intel Xeon).", "rev-vdW-DF2 single point in our DFT code, with a search for lower electronic states, 4 runs (105 to 121 atoms): 124 to 186 s each on 16 vCPUs (AMD EPYC, AMD EPYC 9755, Intel Xeon).", "RPBE single point in our DFT code, with a search for lower electronic states, 4 runs (105 to 121 atoms): 66 to 189 s each on 16 vCPUs (AMD EPYC, AMD EPYC 9755, AMD EPYC 9R45, Intel Xeon).", "HSE06-D3(BJ) single point in our DFT code, with a search for lower electronic states, 3 runs (105 to 121 atoms): 355 to 1,539 s each on 16 vCPUs (AMD EPYC, Intel Xeon).", "ωB97M-V single point in our DFT code, with a search for lower electronic states, 3 runs (105 to 121 atoms): 1,122 to 6,798 s each on 16 vCPUs (AMD EPYC, Intel Xeon).", "anneals by molecular dynamics, and relaxations with a learned potential, and not DFT, 3 runs (105 to 121 atoms): 107 to 138 s each on one shared H100.", "search for a molecule's low forms with the learned potential OrbMol-v2, 4 runs (2 to 16 atoms): 16 to 126 s each on 8 vCPUs (AMD EPYC).", "r²SCAN+rVV10 relaxation of a molecule in our DFT code, with the learned potential OrbMol-v2 choosing the steps, 6 runs (2 to 16 atoms): 12 to 773 s each on 16 vCPUs (AMD EPYC, Intel Xeon).", "r²SCAN+rVV10 single point of a molecule in our DFT code, with a search for lower electronic states, 4 runs (15 to 16 atoms): 29 to 509 s each on 16 vCPUs (AMD EPYC, Intel Xeon).", "rev-vdW-DF2 single point of a molecule in our DFT code, with a search for lower electronic states, 2 runs (15 to 16 atoms): 20 to 49 s each on 16 vCPUs (AMD EPYC).", "RPBE single point of a molecule in our DFT code, with a search for lower electronic states, 2 runs (15 to 16 atoms): 13 to 44 s each on 16 vCPUs (AMD EPYC, AMD EPYC 9R45).", "HSE06-D3(BJ) single point of a molecule in our DFT code, with a search for lower electronic states, 2 runs (3 to 15 atoms): 16 to 19 s each on one H200.", "ωB97M-V single point of a molecule in our DFT code, with a search for lower electronic states, 2 runs (3 to 15 atoms): 18 to 22 s each on one H200.", "r²SCAN+rVV10 single point of a molecule in our DFT code, with a search for lower electronic states, 2 runs (2 to 3 atoms): 32 to 92 s each on 8 vCPUs (AMD EPYC).", "rev-vdW-DF2 single point of a molecule in our DFT code, with a search for lower electronic states, 2 runs (2 to 3 atoms): 18 to 30 s each on 8 vCPUs (AMD EPYC).", "RPBE single point of a molecule in our DFT code, with a search for lower electronic states, 2 runs (2 to 3 atoms): 9 to 20 s each on 8 vCPUs (AMD EPYC).", "HSE06-D3(BJ) single point of a molecule in our DFT code, with a search for lower electronic states (2 atoms): 19 s on 8 vCPUs (AMD EPYC).", "ωB97M-V single point of a molecule in our DFT code, with a search for lower electronic states (2 atoms): 66 s on 8 vCPUs (AMD EPYC).", "HSE06-D3(BJ) single point in our DFT code, with a search for lower electronic states (105 atoms): 24 s on one H100.", "ωB97M-V single point in our DFT code, with a search for lower electronic states (105 atoms): 47 s on one H100.", "HSE06-D3(BJ) single point of a molecule in our DFT code, with a search for lower electronic states (16 atoms): 180 s on 16 vCPUs (Intel Xeon).", "ωB97M-V single point of a molecule in our DFT code, with a search for lower electronic states (16 atoms): 940 s on 16 vCPUs (Intel Xeon).", "r²SCAN+rVV10 single point of the bulk crystal in our DFT code, with a search for lower electronic states (6 atoms): 13 s on 16 vCPUs (Intel Xeon).", "rev-vdW-DF2 single point of the bulk crystal in our DFT code, with a search for lower electronic states (6 atoms): 5 s on 16 vCPUs (AMD EPYC).", "RPBE single point of the bulk crystal in our DFT code, with a search for lower electronic states (6 atoms): 11 s on 16 vCPUs (AMD EPYC).", "HSE06-D3(BJ) single point of the bulk crystal in our DFT code, with a search for lower electronic states (6 atoms): 12 s on one H100.", "ωB97M-V single point of the bulk crystal in our DFT code, with a search for lower electronic states (6 atoms): 13 s on one H100."]}